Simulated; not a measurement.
{"formula": "NaMnNpBr6", "space_group": "P-31c", "property": "refractive index and optical absorption", "method": {"name": "r²SCAN+U+rVV10 by independent particles, moved to HSE06's gap, without excitons, local fields, phonons or spin–orbit coupling", "program": "dft", "known_error": "We have no test on magnets, and in our tests on 54 other crystals with direct gaps over 1.2 eV, it missed the refractive index measured below the gap by 3% on average."}, "notes": ["Spin–orbit coupling, which is left out, splits a partly filled f shell, and may change the gap and this spectrum markedly.", "The onsets share the error of HSE06's gap. We have no test on such magnets, and in our tests on four magnetic dioxides of actinides HSE06 missed the measured gap by 0.3 eV on average.", "The remaining notes are on the crystal's structure and ground state.", "A partly filled 5f shell has several states in r²SCAN, and a calculation can end in one that is up to 0.1 eV per atom above the lowest, with another gap and another ranking of the magnetic orders.", "The ground state's moments on neptunium are the spins alone, without the orbital moments that spin–orbit coupling brings. The real moments on neptunium, and their order, may be quite different, or they may vanish.", "r²SCAN puts the filled 5f levels of neptunium too high and the empty ones too low, so the real gap may be much wider than r²SCAN's, as it was by 1.5 to 2 eV in our tests of three dioxides.", "r²SCAN+U+rVV10 can choose the wrong magnetic order, or give one to a crystal that really has none."], "caution": "Some of these results are doubtful; see the notes after them.", "values": {"refractive_index_at_long_wavelengths": 1.81, "electronic_permittivity": 3.27, "refractive_index_at_589_nm": 1.84, "refractive_index_at_589_nm_by_polarisation": {"across c": 1.85, "along c": 1.81}, "birefringence_at_long_wavelengths": 0.048, "birefringence_at_589_nm": 0.056, "abbe_number": 35, "onset_of_direct_absorption_at_1_per_μm_eV": 4.61, "onset_above_band_gap_eV": 0.81, "onset_of_direct_absorption_at_10_per_μm_eV": 4.8, "direct_absorption_at_589_nm_per_μm": 0, "efficiency_of_an_ideal_solar_cell_0.5_μm_thick_by_direct_absorption_percent": 0.0}, "structure": {"cell": {"a": 7.081, "c": 12.82}, "sites": [["Na", "2b", 0, 0, 0], ["Mn", "2c", "1/3", "2/3", 0.25], ["Np", "2d", "2/3", "1/3", 0.25], ["Br", "12i", 0.0217, 0.3594, 0.127]], "relaxed_in": "r²SCAN+U+rVV10 (U = 1.7 eV on Mn)", "starting_structure": "a calculated one from the Alexandria database"}, "ground_state": {"method": "r²SCAN+U+rVV10", "program": "dft", "energy_above_hull_meV_per_atom": 49, "magnetic_order": "antiferromagnetic"}, "notes_on_the_results": {"notes": ["Every transition is moved up by 1.89 eV, which makes the least direct gap 3.81 eV, as in HSE06. That is also its band gap, to within 0.02 eV.", "The transition across r²SCAN+U+rVV10's least direct gap is forbidden or nearly so: its Kane energy 2|p|²/m is under 0.01 eV. No transition at that point up to 3.0 eV higher has a mean Kane energy of 1 eV.", "Direct absorption that is under 1 per μm, but can still matter in a thick piece, begins at the least direct gap of 3.81 eV.", "Some polarisation reaches 1 per μm at 4.09 eV, but from 4.11 to 4.60 eV none does, and only at 4.77 eV do they all. By axis, it is first reached at 4.61 eV across c and 4.77 eV along c. In between, the strongest absorption falls back to 0.00 per μm, at 4.39 eV.", "Up to 11 eV, the mean ε₂, smoothed by 0.1 eV, has peaks of 0.93 at 5.4 eV, 3.6 at 7.4 eV and 5.1 at 9.9 eV.", "In a magnet one shift for all transitions is crude, and those within an ion's own shell, which colour many such crystals, are missing. Its magnetic order, with its orbitals, has less symmetry than the given structure, and so adds to any difference between polarisations. Domains, or warmth, would average that part out. With Np, spin–orbit coupling could lower the edge by anything from almost nothing to about 1.2 eV, and no value from this spectrum is corrected for that. If p, d or f levels of Np form a band edge, spin–orbit coupling mixes them, which can brighten a weak or forbidden transition, though not one that parity forbids, and can shrink the spread between polarisations. r²SCAN+U+rVV10 misplaces the f levels of Np, so the transitions from or to them are unreliable.", "The order of its spins splits polarisations that the given structure makes alike, so the spread of the onsets is unsure, and the birefringence may owe something to that order.", "A weaker band lies below the main absorption, and the onset at 1 per μm may be either's.", "The remaining notes are on the crystal's structure and ground state.", "In its magnetic order, a distortion strains the crystal by up to 0.4% and shifts atoms by up to 0.02 Å, which is averaged out in the structure that is given."]}, "run_times": {"this_property": ["HSE06 single point with band energies, 2 runs (36 atoms, 6 k-points, bands at 6 k-points, spin-polarised): 20 to 23 min each on 32 vCPUs (Intel Xeon).", "PBEsol+U single point, 2 runs (36 atoms, 2 k-points, spin-polarised): 31 to 79 s each on 4 vCPUs (Intel Xeon).", "PBEsol+U single point (36 atoms, 2 k-points, spin-polarised): 72 s on 16 vCPUs (Intel Xeon).", "PBEsol+U search for the lowest filling of the orbitals (36 atoms, 2 k-points, spin-polarised, light settings): 3.0 min on 4 vCPUs (Intel Xeon).", "r²SCAN+U+rVV10 single point with independent-particle optics, with its SCF unconverged, 2 runs (36 atoms, 45 k-points, spin-polarised): 11 min (261 empty bands) and 12 min (1 k-point for the optics, 136 empty bands) on 16 vCPUs (Intel Xeon).", "r²SCAN+U+rVV10 single point with independent-particle optics, 2 runs (36 atoms, 45 k-points, spin-polarised): 7.3 min (1 k-point for the optics, 136 empty bands) and 97 min (261 empty bands, k·p interpolation between the k-points) on 16 vCPUs (Intel Xeon).", "Together these used 57 vCPU-hours."]}}